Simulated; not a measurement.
{"formula": "MnFeAl2", "space_group": "Pmmm", "property": "surface energy and work function", "of": {"face": "(0 0 1)", "termination": "half a plane of Mn, with Al at 1.46 Å beneath it as cut"}, "method": {"name": "r²SCAN on a slab", "program": "dft", "known_error": "In our r²SCAN tests on four faces of Fe and Ni, work functions were 0.25 to 1.0 eV too low, and Fe's mean surface energy matched measurement; other magnets' are untested."}, "notes": ["The slab was started in the crystal's magnetic order, and no other was tried at the face.", "The surface stress is rough: in our test on one face of a metal, it went from 0.8 to 1.9 N/m with the mesh and the thickness.", "The moments are sizes, for each element's outermost atoms, however deep those lie. Each is within a sphere whose radius is about 0.4 of its atom's shortest bond, so a change in that bond at the face changes the value by that alone.", "The cut leaves half of one plane on each side, and a face that ends in a whole plane can have very different values.", "The cut breaks 42.2 Mn–Al (2.64 Å), 10.6 Al–Al (2.91 Å) and 10.6 Mn–Fe (2.80 Å) bonds per nm², for the two new faces together.", "The slab is bare and stoichiometric. A learned potential (PET-OMat) chose its cut and starting positions, from which r²SCAN relaxed it. A reconstruction may have been missed, and no other thickness was tried.", "The remaining notes are on the crystal's structure and ground state.", "r²SCAN puts the magnetic metals Cr, Fe and Co too low in energy beside many of their compounds, so one that has been made can seem unstable, most of all where that element is among its competing phases.", "r²SCAN can give a metal moments that are too large, or that the real one lacks, and can choose the wrong order."], "caution": "The crystal's structure or ground state is in some doubt; see the notes after the results.", "values": {"surface_energy_J_per_m2": 1.99, "work_function_eV": 3.81, "tensile_surface_stress_averaged_over_directions_N_per_m": 1.9, "outer_atoms_move_out_from_slab_middle_A": {"Mn": -0.12}, "moment_within_spheres_of_topmost_atoms_μB": {"Mn": 3.87, "Fe": 2.17}, "their_moment_within_spheres_in_the_crystal_μB": {"Mn": 3.29, "Fe": 2.18}}, "structure": {"cell": {"a": 2.785, "b": 3.403, "c": 5.592}, "sites": [["Mn", "1a", 0, 0, 0], ["Fe", "1c", 0, 0, 0.5], ["Al", "2t", 0.5, 0.5, 0.2605]], "relaxed_in": "r²SCAN", "starting_structure": "a calculated one from the Alexandria database", "slab": {"atoms": 32, "thickness_A": 11.2, "surface_cell": {"a": 5.57, "b": 6.81, "gamma": 90.0}}}, "ground_state": {"method": "r²SCAN", "program": "dft", "energy_above_hull_meV_per_atom": 29, "magnetic_order": "antiferromagnetic"}, "notes_on_the_results": {"notes": ["Another cut of this face gives 1.96 J/m², as the mean of its two sides.", "The remaining notes are on the crystal's structure and ground state.", "The crystal's relaxation began in space group P4/mmm with 4 atoms in the primitive cell, and didn't keep that symmetry.", "The crystal lies 29 meV per atom above another structure of this formula, one from our own calculations in space group I4/mmm.", "Against the structure on which the magnetic orders were first compared, the lowest one's relaxation strains the crystal by up to 11.0%."]}, "run_times": {"this_property": ["The learned potential PET-OMat, first guess at the structure, which DFT may not use (8 atoms): 11 s on 4 vCPUs (AMD EPYC).", "The learned potential PET-OMat, screening and relaxations of candidate slabs, 3 runs (at most 96 atoms): from 25 s (1 face) to 1.7 min (12 faces) on 16 vCPUs (AMD EPYC), summing to 2.8 min.", "r²SCAN relaxation in a fixed cell, 5 runs (spin-polarised, cell with vacuum): from 20 s (16 atoms, 77 k-points, 4 steps) to 59 s (32 atoms, 49 k-points, 7 steps) on 16 vCPUs (AMD EPYC), summing to 3.4 min.", "r²SCAN single point, 9 runs (spin-polarised): from 15 s (8 atoms, 2,000 k-points) to 59 s (32 atoms, 100 k-points, cell with vacuum) on 16 vCPUs (AMD EPYC), summing to 5.2 min.", "Together these used 3.1 vCPU-hours.", "These runs were for 5 cuts of its faces together."]}}